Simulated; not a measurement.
{"formula": "RbSn2MoF8", "space_group": "P-1", "property": "Bader charges", "method": {"name": "r²SCAN+U (U = 2.7 eV on Mo), with Bader's analysis of the density", "program": "our DFT code", "known_error": "In our tests on over 100 crystals, our DFT code's and VASP's mean charges of an element differed by 0.01 e in the median, and by about 0.3 e at most, in perchlorates, where our DFT code's match a calculation with all the electrons."}, "notes": ["A Bader charge is not an oxidation state: in a salt it's usually smaller, and in an alloy it also counts how the atoms share the space.", "Our own script averages the atoms' charges, and gives any maximum of the density on a bond between two like atoms of a non-metal or metalloid to those atoms.", "The values leave out spin–orbit coupling.", "The remaining notes are on the crystal's structure and ground state.", "The gap in r²SCAN+U may be too narrow, but a U on Mo or W can also open a gap in a crystal that is really a metal.", "r²SCAN+U can choose the wrong magnetic order, or give one to a crystal that really has none."], "caution": "The crystal's structure or ground state is in some doubt; see the notes after the results.", "values": {"mean_charges_e": {"Rb": 0.92, "Sn": 1.6, "Mo": 2.15, "F": -0.78}, "mean_basin_volumes_Å3": {"Rb": 26.7, "Sn": 24.4, "Mo": 13.5, "F": 15.2}}, "structure": {"cell": {"a": 5.045, "b": 5.921, "c": 7.916, "alpha": 97.29, "beta": 115.48, "gamma": 90.48}, "sites": [["Rb", "1a", 0, 0, 0], ["Sn", "2i", 0.4065, 0.4766, 0.7469], ["Mo", "1b", 0, 0, 0.5], ["F", "2i", 0.0309, 0.2676, 0.7139], ["F", "2i", -0.0065, 0.7276, 0.6359], ["F", "2i", 0.4435, 0.0763, 0.661], ["F", "2i", 0.368, 0.673, -0.0089]], "relaxed_in": "r²SCAN+U (U = 2.7 eV on Mo)", "starting_structure": "a calculated one from the Alexandria database"}, "ground_state": {"method": "r²SCAN+U", "program": "our DFT code", "energy_above_hull_meV_per_atom": 42, "magnetic_order": "antiferromagnetic", "kind_of_order_is_decided_in_this_method": false}, "notes_on_the_results": {"notes": ["The remaining notes are on the crystal's structure and ground state.", "The crystal's relaxation moved far from the starting structure.", "Started from a learned potential's guess instead, DFT relaxes the crystal into another form, with space group P-1 and 17.45 Å³ per atom, which is 4 meV per atom lower."]}, "run_times": {"this_property": ["Our DFT code, r²SCAN+U single point with Bader charges (24 atoms, 96 k-points, spin-polarised): 83 s on 16 vCPUs (Intel Xeon)."]}}